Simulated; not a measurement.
{"formula": "Y2NiPt", "space_group": "Pmc2_1", "property": "orbital make-up of the electronic states", "method": {"name": "r²SCAN, with Löwdin's projections of the states", "program": "our DFT code", "known_error": "In our tests on 61 crystals, our DFT code and VASP agreed within 0.05 eV on a centre and 1 point on a share nine times in ten, but another choice of orbitals often changes a share by 10 to 60% of itself, and typically moves a centre by 0.1 eV, or by 0.3 for an early metal's d and 0.7 for a metal's p."}, "notes": ["Our DFT code projects the states on free atoms' orbitals, made orthogonal by Löwdin's method, and our own script averages over energy, so counts and shares are approximate.", "A shell's centre is the mean energy of the middle 80% of its filled states, over all its element's atoms, and its marks are the means around their 10% and 90% points. Its count includes its share of the bonds, so a formally empty shell has one too.", "Energies are from the Fermi level, and states are counted down to −12 eV, or −17 for Y 4d. A shell may have gaps between its marks, so its centre is a mean and needn't be a level. Weight in a distant band can pull a mark far out, and the centre too.", "Densities of states are of both spins, and are converged to about 5%, except beside narrow peaks and in dips. Those at the Fermi level are averaged over about 0.1 eV, so beside a steep edge they take in its tail.", "The rest of the states lies in shells that aren't named, such as most elements' outer s, or in no orbital, as between the atoms. Most metals' empty p shells aren't projected on, so their neighbours' counts and shares take in part of that weight.", "The d shell of Y is wide enough to take in part of the neighbours' states, so its weight in the filled states and at the Fermi level can be too high.", "These states are calculated without spin–orbit coupling, which would split Pt 5d."], "structure": {"cell": {"a": 4.292, "b": 5.501, "c": 7.177}, "sites": [["Y", "2a", 0, 0.1186, 0], ["Y", "2b", 0.5, 0.3837, 0.3605], ["Ni", "2a", 0, 0.3872, 0.6391], ["Pt", "2b", 0.5, 0.1191, 0.7178]], "relaxed_in": "r²SCAN", "starting_structure": "a calculated one from the Open Quantum Materials Database"}, "values": {"filled_shells": {"Y 4d": {"electrons_per_atom": 2.0, "centre_eV": -2.33, "lower_mark_eV": -4.5, "upper_mark_eV": -0.3}, "Ni 3d": {"electrons_per_atom": 8.9, "centre_eV": -1.56, "lower_mark_eV": -2.7, "upper_mark_eV": -1.1}, "Pt 5d": {"electrons_per_atom": 9.0, "centre_eV": -3.74, "lower_mark_eV": -4.4, "upper_mark_eV": -2.2}}, "states_at_the_fermi_level_per_eV_per_atom": 0.67, "mean_states_per_eV_per_atom_in_ranges_from_the_fermi_level": {"−1.5 to 0 eV": 1.18, "−0.3 to 0 eV": 0.59, "0 to 0.3 eV": 0.68, "0 to 1.5 eV": 0.8}, "shares_at_the_fermi_level_percent": {"Y 4d": 60, "Ni 3d": 12, "Pt 5d": 4, "the rest": 24}, "states_at_the_fermi_level_per_eV_per_atom_of_its_element": {"Y 4d": 0.8, "Ni 3d": 0.31, "Pt 5d": 0.12}}, "ground_state": {"method": "r²SCAN", "program": "our DFT code", "energy_above_hull_meV_per_atom": 0, "magnetic_order": "none"}, "notes_on_the_results": {"notes": ["Within 1.5 eV of the Fermi level the density of states, per eV and atom and averaged over about 0.1 eV, is highest (3.64) at −1.45 eV. It stays above half of that from −1.88 to −1.18 eV, which reaches beyond those 1.5 eV. Within 1.5 eV of the Fermi level it is lowest (0.36) at −0.90 eV."]}, "run_times": {"this_property": ["Our DFT code, r²SCAN single point with density of states (8 atoms, 280 k-points, 1,620-point k-mesh for the density of states): 37 s on 16 vCPUs (AMD EPYC)."]}}